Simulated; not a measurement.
{"formula": "SrTiN2", "space_group": "P4/nmm", "property": "quasiparticle band gap", "method": {"name": "G₀W₀ from r²SCAN with the DFT code's correction for the incomplete basis, without phonons or spin–orbit coupling, but for the values that name the coupling", "program": "The DFT code, with the basis correction from", "known_error": "In our tests on 28 compounds of Ti, V or Cr, G₀W₀ from r²SCAN with the basis correction and the self-energy's diagonal alone missed 9 measured band gaps by 0.3 eV on average (by 6% in the median) and by 0.9 at worst, and was too wide in 7 and too narrow in 2. It lay from 0.27 eV below to 2.61 eV above the 19 measured optical gaps, which excitons can lower, and differed from them by 32% in the median. Spin–orbit coupling was included in 24 of those tests."}, "notes": ["For the gap with spin–orbit coupling, each band edge is moved as the coupling moves it in r²SCAN."], "values": {"band_gap_eV": 1.91, "gap_type": "direct, or nearly so", "valence_top_at": "Γ", "conduction_bottom_at": "Γ", "least_direct_gap_eV": 1.91, "numerical_error_eV": 0.25, "quasiparticle_weight_at_valence_top": 0.75, "quasiparticle_weight_at_conduction_bottom": 0.75, "gap_between_the_same_states_in_r²SCAN_eV": 1.18, "gap_between_the_same_states_with_bare_exchange_eV": 10.3, "band_gap_with_spin_orbit_eV": 1.9, "least_direct_gap_with_spin_orbit_eV": 1.9}, "measured": ["Measured: band gap 1.63 eV (polycrystal, optical absorption edge)."], "structure": {"origin_choice": 2, "cell": {"a": 3.879, "c": 7.706}, "sites": [["Sr", "2c", 0.25, 0.25, 0.3382], ["Ti", "2c", 0.25, 0.25, 0.9133], ["N", "2a", 0.75, 0.25, 0], ["N", "2c", 0.25, 0.25, 0.6765]], "relaxed_in": "r²SCAN", "starting_structure": "a calculated one from the Materials Project"}, "ground_state": {"method": "r²SCAN", "program": "dft", "energy_above_hull_meV_per_atom": 0, "band_gap_eV": 1.18, "magnetic_order": "none"}, "notes_on_the_results": {"notes": ["Other k-points, in another valley or along a flat band, lie so near an edge in energy that whether the gap is direct is too close to tell. Taken at face value, the conduction band is about as high at Z as at Γ.", "On 144 k-points, with the screening and the empty bands cut off at 100 eV, G₀W₀'s gap is an unconverged 1.95 eV between the final edge states. Extrapolating the mesh, from 64 and 144 points, changes that by +0.01 eV. The DFT code's own correction for the incomplete basis, taken from two further runs on that finer mesh, one without it and one with it and with the program's own choice of bands and screening cutoff, changes it by −0.04 eV. The numerical error is about ±0.25 eV, mostly from the basis. The basis's share of that error isn't measured for this crystal, but is taken as 40% of the correction, and at least 0.25 eV.", "The compact d levels of Ti converge very slowly with the basis in GW, so where they form a band edge, the gap rests on the DFT code's correction for that basis, and may be off by a few tenths of an eV. Its accuracy isn't established for Ti, where the error may be larger.", "Spin–orbit coupling changes r²SCAN's gap by under 0.02 eV.", "As is usual, this G₀W₀ takes only the self-energy's diagonal, and linearises the quasiparticle equation. The weights Z are from the runs without the basis correction.", "The DFT code gives the quasiparticle levels and their correction for the basis, and our own scripts extrapolate them in k-points and interpolate them onto a denser mesh of k-points."]}, "run_times": {"this_property": ["G₀W₀@r²SCAN quasiparticle energies with their ground state (8 atoms, 64 k-points, 295 bands, 100 eV screening cutoff): 25 s on 4 vCPUs (AMD EPYC).", "G₀W₀@r²SCAN quasiparticle energies with their ground state (8 atoms, 144 k-points, 295 bands, 100 eV screening cutoff): 15 s on 16 vCPUs (AMD EPYC).", "r²SCAN single point with band energies (8 atoms, 72 k-points, bands at 26 k-points): 16 s on 4 vCPUs (AMD EPYC 7R43).", "G₀W₀@r²SCAN quasiparticle energies without the basis correction, with their ground state (8 atoms, 144 k-points, 295 bands, 100 eV screening cutoff): 59 s on 4 vCPUs (Intel Xeon).", "G₀W₀@r²SCAN quasiparticle energies with the basis correction, with their ground state (8 atoms, 144 k-points, 190 bands, 100 eV screening cutoff): 96 s on 4 vCPUs (Intel Xeon).", "r²SCAN+SOC single point with band energies (8 atoms, 72 k-points, with a search for the band edges over many further k-points): 6 s on 16 vCPUs (AMD EPYC).", "Together these used 19 vCPU-minutes."]}}